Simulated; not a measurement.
{"formula": "GaPOSe3", "space_group": "P1", "property": "band gap under pressure", "method": {"name": "r²SCAN, from cells of slightly less and more volume with the shape and atoms relaxed, at 0 K", "program": "dft", "known_error": "In our tests of r²SCAN on nine mostly stiff crystals without moments, the gap's dE/d ln V was on average 1.0 eV from the measured one and its dE/dP 7 meV per GPa, though a soft crystal's error per GPa can be many times that."}, "notes": ["The remaining notes are on the crystal's structure and ground state.", "The gap in r²SCAN is typically 20 to 30% too narrow, by our tests."], "caution": "Some of these results are doubtful; see the notes after them.", "values": {"gap_slope_with_pressure_meV_per_GPa": -76.3, "gap_slope_with_log_volume_eV": 1.68, "least_direct_gap_slope_with_log_volume_eV": -0.1, "hydrostatic_bulk_modulus_GPa": 22.0}, "structure": {"cell": {"a": 5.493, "b": 6.012, "c": 5.871, "alpha": 120.26, "beta": 114.47, "gamma": 91.11}, "sites": [["Ga", "1a", 0, 0, 0], ["P", "1a", 0.7765, 0.2342, 0.4752], ["O", "1a", 0.8692, 0.0199, 0.2645], ["Se", "1a", 0.1396, 0.6033, 0.7884], ["Se", "1a", 0.4217, 0.3521, 0.2522], ["Se", "1a", 0.6294, 0.1032, 0.6981]], "relaxed_in": "r²SCAN", "starting_structure": "a calculated one from the Open Quantum Materials Database"}, "ground_state": {"method": "r²SCAN", "program": "dft", "energy_above_hull_meV_per_atom": 96, "band_gap_eV": 2.4, "magnetic_order": "none"}, "notes_on_the_results": {"notes": ["With 2% less and more volume (steps of 0.02 in ln V), and the shape and atoms relaxed, the pressure changes by +0.46 and −0.42 GPa, which is a bulk modulus of 22.0 GPa. Each 1% of volume changes a by 0.49%, b by 0.53% and c by 0.15%, and the angles too.", "The r²SCAN gap changes by −35 meV when squeezed and by +32 meV when stretched, so dE/d ln V is 1.68 eV and dE/dP is −76.3 meV per GPa.", "The least direct gap changes by +2 meV when squeezed and by −2 meV when stretched, so its dE/d ln V is −0.10 eV and its dE/dP is 4.4 meV per GPa.", "A slope of under 1 eV in the volume is within the method's error, so even its sign is unsure."]}, "run_times": {"this_property": ["r²SCAN relaxation in a fixed cell, 11 runs (6 atoms, 252 k-points): from 17 s (3 steps) to 54 s (6 steps) on 16 vCPUs (Intel Xeon), summing to 6.2 min.", "r²SCAN single point with band energies, 3 runs (6 atoms, bands at 128 k-points): from 11 s (80 k-points) to 14 s (4×4×4 k-mesh) on 4 vCPUs (AMD EPYC), summing to 38 s.", "Together these used 1.7 vCPU-hours."]}}